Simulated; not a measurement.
{"material": "amorphous Si₉₅B₅ oxynitride with 59% N", "nominal_atomic_percent": {"B": 1.98, "N": 35.63, "O": 24.76, "Si": 37.62}, "how_its_cells_were_made": "The learned potential PET-MAD-S 1.6 cooled 6 melts of about 101 atoms (starting temperature 4000 to 4400 K) at 110 to 120 K/ps, with its pressure corrected to DFT's, to 45% of their starting temperature, and then to 300 K in a few ps. VASP, in r²SCAN+rVV10 without spin, then relaxed each glass's atoms and volume at 0 K. Springs kept the hot anions from pairing. So fast a quench leaves more disorder than a real glass has, and the composition may really crystallise or unmix.", "caution": "Some of these results are doubtful; see the notes after them.", "cell": "Number 6 of 6. One cell's values scatter about the glass's.", "atoms_in_the_cell": {"B": 2, "N": 36, "O": 25, "Si": 38}, "structure": {"method": "A learned potential's quench, last relaxed in r²SCAN+rVV10 by our DFT code.", "cubic_cell_side_angstrom": 10.44, "positions_angstrom": {"B": [[4.41, 9.24, 4.54], [1.04, 2.83, 7.27]], "N": [[3.06, 8.59, 9.85], [7.64, 1.56, 2.17], [4.01, 2.85, 4.32], [8.98, 8.4, 4.47], [8.4, 0.35, 0.21], [0.86, 6.14, 6.76], [4.13, 0.04, 4.06], [8.63, 6.64, 2.2], [10.03, 5.58, 4.58], [3.88, 0.73, 9.27], [5.87, 1.45, 6.0], [4.04, 1.48, 1.74], [9.72, 2.45, 3.57], [4.59, 5.65, 3.56], [6.02, 4.74, 1.3], [5.91, 2.31, 10.37], [1.42, 1.48, 7.71], [1.41, 9.06, 7.61], [5.81, 8.72, 10.11], [6.99, 7.1, 4.56], [7.28, 9.24, 2.33], [10.01, 9.85, 2.6], [9.57, 0.01, 7.99], [0.31, 9.39, 10.28], [0.23, 0.34, 5.41], [5.03, 9.47, 7.66], [4.28, 8.95, 1.88], [7.3, 6.13, 10.01], [4.72, 8.12, 5.17], [0.92, 8.13, 5.1], [4.95, 5.37, 5.94], [8.58, 1.94, 6.13], [5.34, 4.58, 8.84], [6.14, 7.0, 7.61], [8.01, 3.43, 10.4], [0.6, 3.17, 5.93]], "O": [[3.43, 4.12, 1.99], [3.39, 3.16, 10.13], [9.46, 2.57, 8.57], [10.42, 2.66, 0.74], [0.41, 4.66, 2.29], [1.65, 7.95, 1.62], [1.75, 2.42, 2.83], [7.15, 0.93, 8.16], [2.37, 4.91, 4.89], [8.35, 4.29, 2.55], [10.3, 4.91, 9.62], [7.18, 9.48, 6.22], [3.79, 6.43, 1.0], [2.76, 5.42, 8.87], [8.86, 7.26, 6.67], [3.65, 3.0, 7.61], [8.26, 8.48, 9.12], [7.01, 4.04, 6.86], [1.28, 3.85, 8.09], [6.21, 7.15, 1.96], [3.43, 0.8, 6.37], [3.27, 7.38, 7.05], [2.02, 10.33, 2.06], [0.93, 7.01, 9.2], [7.04, 3.18, 4.35]], "Si": [[9.63, 3.48, 9.94], [8.09, 2.82, 3.17], [0.88, 4.82, 5.51], [1.75, 7.72, 6.58], [7.45, 1.85, 0.46], [7.24, 6.01, 1.23], [3.6, 10.42, 2.38], [5.92, 5.2, 7.36], [0.81, 9.39, 1.49], [7.86, 7.81, 3.19], [3.17, 7.89, 0.98], [6.4, 4.08, 10.16], [10.37, 9.44, 4.35], [10.05, 1.98, 5.17], [3.69, 4.11, 8.85], [8.69, 1.42, 7.76], [3.12, 1.46, 7.84], [5.42, 6.54, 4.69], [9.53, 5.37, 2.93], [3.94, 4.56, 4.76], [9.21, 9.75, 9.52], [5.92, 8.67, 1.39], [1.09, 5.46, 8.6], [0.61, 0.06, 7.14], [4.54, 5.3, 1.9], [3.33, 2.72, 2.7], [6.92, 7.55, 9.21], [4.31, 1.87, 0.07], [0.37, 3.02, 2.29], [4.36, 1.42, 5.2], [4.43, 9.51, 9.29], [7.08, 2.72, 5.89], [4.79, 7.94, 6.96], [10.05, 7.01, 5.52], [1.43, 8.52, 9.25], [7.81, 8.08, 5.74], [6.26, 0.11, 7.06], [8.43, 0.02, 1.93]]}}, "density": {"method": "The volume that VASP's r²SCAN+rVV10 gave after the learned potential's quench.", "known_error": "It was 4% from the measured density (root mean square) in 45 oxide glasses and dense films.", "g_per_cm3": 2.91}, "thermal_conductivity": {"method": "Calculated by the harmonic theory of Allen and Feldman, in r²SCAN+rVV10 without spin, by our plane-wave PAW DFT code. That relaxed the cell's atoms again at its volume, to 0.003 eV/Å, and found its force constants by perturbation theory, at 500 eV and Γ. They were interpolated to 4×4×4 wavevectors, with the long-ranged forces of the Born charges. A mode's diffusivity sums its couplings to the others by the heat flux, and we gave that sum's delta function a Gaussian's standard deviation of 1.8 meV, which is four spacings of the lower half of the modes. The modes have Bose–Einstein statistics, and the structure is frozen at every temperature. Anharmonicity, the long free paths of sound waves, any electrons' heat and a film's interfaces are left out.", "known_error": "It usually reads low, and it failed its check on films. For about 55 bulk oxide glasses at room temperature, it gave a median 0.8 of the measured value, and 0.65 to 1.1 for eight in ten. About a quarter of those were measured as diffusivities, which we multiplied by our own heat capacities. For 19 oxide and nitride films the median was 0.8 too, but that range was 0.5 to 1.6, and it predicted the changes between one laboratory's films no better than assuming none. In–Zn and In–Ga–Zn oxides read 0.45 to 0.75, and no oxide of Hf or Zr could be checked. Other temperatures are nearly unchecked, and the cold values can be much lower still, as Si₃N₄'s was at 100 K.", "cautions": ["Some of these results are doubtful; see the notes after them."], "at_300_k_w_per_m_k": 1.32, "along_x_y_and_z_at_300_k_w_per_m_k": [1.28, 1.41, 1.28], "by_temperature_w_per_m_k": {"100 K": 0.492, "150 K": 0.789, "200 K": 1.02, "250 K": 1.19, "300 K": 1.32, "400 K": 1.5, "500 K": 1.61, "600 K": 1.68}, "notes_on_the_results": {"cautions": ["In this cell, halving or doubling the Gaussian changes the value at 100 K by 13%."]}}, "dielectric_response": {"method": "Perturbation theory in r²SCAN+rVV10 by our DFT code, on a shifted 2×2×2 mesh, with the ions' part from the harmonic modes at Γ. One soft mode can dominate that part in a cell.", "known_error": "These weren't themselves checked against measurements. In 356 oxide cells both constants were a median 2% above those of a method in VASP, whose static constant erred by about 25% against measured oxides. That one was 1.6 to 1.8 times too high for five of nine films with much La or Zr, and only 0.4 to 0.6 of the four highest measured constants, those of Nb₂O₅, SrTa₂O₆, LaLuO₃ and a bismuth borate.", "electronic_dielectric_constant": 3.41, "static_dielectric_constant": 7.54, "mean_born_charges_e": {"B": 2.12, "N": -2.29, "O": -1.92, "Si": 3.32}}, "notes_on_the_results": {"caution": ["In this cell, as last relaxed in r²SCAN+rVV10 by our DFT code, boron has only two neighbours within 2 Å at 1 of 2 sites. The learned potential's fast quench often leaves such atoms, which a real glass needn't have. In r²SCAN+rVV10, cells with them typically have a harmonic mode at 1,800 to 2,100 cm⁻¹, which cells without them lack."]}, "run_times": ["r²SCAN+rVV10 relaxation, perturbation theory with a field and Allen–Feldman sums in our DFT code (101 atoms): 344 s on 16 vCPUs (Intel Xeon)."]}